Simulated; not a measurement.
{"formula": "Zr11Co4Cu9", "space_group": "Cmmm", "property": "electric field gradients and quadrupole couplings", "method": {"name": "r²SCAN", "program": "dft", "known_error": "In our tests on 74 crystals, none a known magnet or with a U, 83 quadrupole couplings lay typically 10% from the measured ones, but small ones can be far off, and in four salts with nearly degenerate d orbitals Fe's Mössbauer splittings were mostly 1.6 to 3 times too large."}, "notes": ["The gradients are for atoms at rest. Vzz is the tensor's principal value of largest size. A coupling is the size of eQVzz/h, for the isotope's tabulated quadrupole moment Q (Stone, IAEA, INDC(NDS)-0833, 2021). A site's number counts its element's sites in the structure's order.", "The gradients are those of the magnetic state, whose order, uneven filling of the orbitals or slight distortion can give a site a gradient or an asymmetry that the structure's symmetry forbids. Where it makes a site's atoms differ, the largest is given. An NQR line leaves out the hyperfine field of that order, which would split it.", "The remaining notes are on the crystal's structure and ground state.", "r²SCAN puts the magnetic metals Cr, Fe and Co too low in energy beside many of their compounds, so one that has been made can seem unstable, most of all where that element is among its competing phases.", "r²SCAN can give a metal moments that are too large, or that the real one lacks, and can choose the wrong order."], "caution": "The crystal's structure or ground state is in some doubt; see the notes after the results.", "structure": {"cell": {"a": 12.719, "b": 19.414, "c": 3.203}, "sites": [["Zr", "2a", 0, 0, 0], ["Zr", "4g", 0.2998, 0, 0], ["Zr", "4i", 0, 0.1669, 0], ["Zr", "4i", 0, 0.3694, 0], ["Zr", "8p", 0.2371, 0.1696, 0], ["Co", "8q", 0.1519, 0.4002, 0.5], ["Cu", "2c", 0.5, 0, 0.5], ["Cu", "8q", 0.105, 0.267, 0.5], ["Cu", "8q", 0.1432, 0.0683, 0.5]], "relaxed_in": "r²SCAN", "starting_structure": "a calculated one from the Alexandria database"}, "values": {"sites": {"Zr1": {"Vzz_1e21_V_per_m2": 4.45, "asymmetry": 0.69, "isotope": "91Zr", "quadrupole_coupling_size_MHz": 18.9, "highest_NQR_line_MHz": 5.27}, "Zr2": {"Vzz_1e21_V_per_m2": 3.19, "asymmetry": 0.59, "isotope": "91Zr", "quadrupole_coupling_size_MHz": 13.6, "highest_NQR_line_MHz": 3.85}, "Zr3": {"Vzz_1e21_V_per_m2": 3.82, "asymmetry": 0.52, "isotope": "91Zr", "quadrupole_coupling_size_MHz": 16.3, "highest_NQR_line_MHz": 4.66}, "Zr4": {"Vzz_1e21_V_per_m2": 3.61, "asymmetry": 0.4, "isotope": "91Zr", "quadrupole_coupling_size_MHz": 15.4, "highest_NQR_line_MHz": 4.48}, "Zr5": {"Vzz_1e21_V_per_m2": 3.16, "asymmetry": 0.56, "isotope": "91Zr", "quadrupole_coupling_size_MHz": 13.4, "highest_NQR_line_MHz": 3.82}, "Co": {"Vzz_1e21_V_per_m2": 6.27, "asymmetry": 0.36, "isotope": "59Co", "quadrupole_coupling_size_MHz": 63.7, "highest_NQR_line_MHz": 13.5}, "Cu1": {"Vzz_1e21_V_per_m2": 2.89, "asymmetry": 0.13, "Vzz_axis": "along c", "isotope": "63Cu", "quadrupole_coupling_size_MHz": 15.4, "highest_NQR_line_MHz": 7.7}, "Cu2": {"Vzz_1e21_V_per_m2": 3.05, "asymmetry": 0.74, "Vzz_axis": "along c", "isotope": "63Cu", "quadrupole_coupling_size_MHz": 16.2, "highest_NQR_line_MHz": 8.82}, "Cu3": {"Vzz_1e21_V_per_m2": 3.02, "asymmetry": 0.33, "Vzz_axis": "along c", "isotope": "63Cu", "quadrupole_coupling_size_MHz": 16.0, "highest_NQR_line_MHz": 8.17}}}, "ground_state": {"method": "r²SCAN", "program": "dft", "energy_above_hull_meV_per_atom": 66, "magnetic_order": "ferromagnetic", "kind_of_order_is_decided_in_this_method": false}, "notes_on_the_results": {"notes": ["By Löwdin's projections, Cu1's d orbitals hold 9.67 electrons, and dxy + dx²−y² − (dxz + dyz)/2 − dz² is −0.05, with z along the axis of Vzz; Cu2's d orbitals hold 9.67 electrons, and dxy + dx²−y² − (dxz + dyz)/2 − dz² is −0.01, with z along the axis of Vzz; Cu3's d orbitals hold 9.65 electrons, and dxy + dx²−y² − (dxz + dyz)/2 − dz² is −0.01, with z along the axis of Vzz. These counts move charge from anions to cations, so they compare only between sites with like neighbours, and to about 0.03 electron. A positive imbalance makes Vzz more positive, but uneven p orbitals, which aren't counted, often outweigh it.", "At Zr1, Zr2, Zr3, Zr4, Zr5 and Co, a coarser mesh of k-points may change the gradient by up to a quarter, or by 0.04 × 10²¹ V/m² where it is small.", "The remaining notes are on the crystal's structure and ground state.", "The magnetic order is undecided, since the lowest states are too close to rank with confidence."]}, "run_times": {"this_property": ["r²SCAN single point with electric field gradients, 2 runs (24 atoms, spin-polarised): 4.7 min (240 k-points) and 6.4 min (500 k-points) on 16 vCPUs (Intel Xeon).", "r²SCAN single point (24 atoms, 256 k-points, spin-polarised): 5.3 min on 16 vCPUs (Intel Xeon).", "Together these used 4.4 vCPU-hours."]}}